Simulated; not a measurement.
{"material": "amorphous La₅₃Al₂₉Sr₁₈ oxide", "nominal_atomic_percent": {"Al": 12.03, "La": 21.99, "O": 58.51, "Sr": 7.47}, "how_its_cells_were_made": "The learned potential PET-MAD-S 1.6 cooled 6 melts of about 100 atoms (starting temperature 3700 to 4400 K) at 81 to 96 K/ps, with its pressure corrected to DFT's, to 45% of their starting temperature, and then to 300 K in a few ps. VASP, in r²SCAN+rVV10 without spin, then relaxed each glass's atoms and volume at 0 K. Springs kept the hot anions from pairing. So fast a quench leaves more disorder than a real glass has, and the composition may really crystallise or unmix.", "cell": "Number 1 of 6. One cell's values scatter about the glass's.", "atoms_in_the_cell": {"Al": 12, "La": 22, "O": 58, "Sr": 7}, "structure": {"method": "A learned potential's quench, last relaxed in r²SCAN+rVV10 by our DFT code.", "cubic_cell_side_angstrom": 11.588, "positions_angstrom": {"Al": [[4.96, 3.67, 3.77], [1.56, 4.79, 7.24], [4.13, 9.06, 3.27], [6.13, 3.78, 8.75], [9.9, 5.62, 11.44], [7.92, 0.44, 0.53], [0.83, 10.36, 10.69], [2.64, 3.0, 4.47], [7.32, 6.53, 0.82], [8.99, 8.33, 7.24], [0.65, 0.99, 8.61], [9.94, 9.57, 4.7]], "La": [[3.51, 9.87, 8.77], [1.03, 4.39, 10.27], [6.37, 0.67, 9.35], [5.98, 6.34, 6.06], [6.87, 7.88, 9.54], [9.3, 0.62, 3.41], [10.66, 6.21, 5.0], [7.42, 2.45, 6.04], [9.44, 11.39, 7.75], [7.45, 8.81, 2.91], [0.23, 7.96, 8.36], [0.87, 4.48, 2.34], [3.35, 2.04, 11.31], [10.55, 1.8, 11.17], [1.61, 10.8, 5.74], [1.74, 7.56, 0.26], [5.44, 0.91, 2.67], [4.07, 5.89, 9.57], [2.59, 7.32, 5.29], [9.27, 4.78, 8.44], [3.38, 2.02, 7.64], [11.18, 2.83, 5.79]], "O": [[11.56, 11.34, 0.27], [3.52, 0.58, 1.42], [1.91, 8.94, 6.98], [4.9, 8.05, 4.54], [0.98, 2.82, 0.6], [7.44, 8.26, 0.41], [9.61, 1.24, 5.75], [4.06, 0.54, 9.62], [8.6, 5.3, 0.98], [3.32, 4.41, 3.54], [10.25, 4.11, 10.56], [1.08, 1.18, 6.93], [5.89, 10.01, 8.82], [5.54, 2.78, 7.46], [6.17, 4.39, 4.77], [9.15, 6.61, 10.2], [5.02, 3.41, 10.08], [7.31, 8.15, 6.83], [4.03, 6.59, 7.01], [2.69, 4.32, 8.49], [7.67, 3.05, 9.18], [8.34, 10.35, 4.55], [2.77, 5.33, 0.17], [9.57, 8.0, 3.99], [6.43, 5.49, 8.37], [1.28, 2.15, 3.81], [8.55, 0.09, 10.51], [1.0, 6.32, 6.6], [4.23, 2.19, 4.5], [2.7, 9.83, 3.95], [9.86, 6.84, 7.28], [0.05, 8.78, 10.67], [10.24, 9.38, 6.43], [3.7, 11.31, 6.81], [5.44, 10.14, 2.81], [10.58, 1.46, 8.82], [8.99, 9.18, 8.79], [6.08, 5.87, 11.38], [8.78, 1.87, 1.16], [1.66, 1.97, 9.62], [2.45, 9.9, 11.07], [7.37, 1.76, 3.85], [4.52, 8.08, 10.11], [11.49, 5.93, 0.56], [9.04, 4.17, 6.12], [8.3, 10.77, 1.69], [10.6, 4.19, 3.71], [0.75, 10.85, 8.98], [6.22, 0.83, 0.33], [7.32, 0.38, 7.23], [1.0, 6.42, 3.73], [11.15, 10.66, 4.02], [5.59, 3.41, 2.15], [3.66, 8.18, 1.81], [2.08, 3.68, 5.97], [1.67, 6.73, 9.62], [11.58, 4.2, 7.84], [6.85, 6.55, 2.54]], "Sr": [[6.97, 3.5, 0.06], [4.69, 9.93, 0.33], [4.53, 5.87, 1.77], [1.38, 0.04, 2.32], [6.03, 10.2, 6.22], [8.11, 4.29, 3.16], [9.46, 9.43, 11.25]]}}, "density": {"method": "The volume that VASP's r²SCAN+rVV10 gave after the learned potential's quench.", "known_error": "It was 4% from the measured density (root mean square) in 45 oxide glasses and dense films.", "g_per_cm3": 5.25}, "thermal_conductivity": {"method": "Calculated by the harmonic theory of Allen and Feldman, in r²SCAN+rVV10 without spin, by our plane-wave PAW DFT code. That relaxed the cell's atoms again at its volume, to 0.003 eV/Å, and found its force constants by perturbation theory, at 500 eV and Γ. They were interpolated to 4×4×4 wavevectors, with the long-ranged forces of the Born charges. A mode's diffusivity sums its couplings to the others by the heat flux, and we gave that sum's delta function a Gaussian's standard deviation of 0.91 meV, which is four spacings of the lower half of the modes. The modes have Bose–Einstein statistics, and the structure is frozen at every temperature. Anharmonicity, the long free paths of sound waves, any electrons' heat and a film's interfaces are left out.", "known_error": "It usually reads low, and it failed its check on films. For about 55 bulk oxide glasses at room temperature, it gave a median 0.8 of the measured value, and 0.65 to 1.1 for eight in ten. About a quarter of those were measured as diffusivities, which we multiplied by our own heat capacities. For 19 oxide and nitride films the median was 0.8 too, but that range was 0.5 to 1.6, and it predicted the changes between one laboratory's films no better than assuming none. In–Zn and In–Ga–Zn oxides read 0.45 to 0.75, and no oxide of Hf or Zr could be checked. Other temperatures are nearly unchecked, and the cold values can be much lower still, as Si₃N₄'s was at 100 K.", "at_300_k_w_per_m_k": 0.673, "along_x_y_and_z_at_300_k_w_per_m_k": [0.695, 0.671, 0.653], "by_temperature_w_per_m_k": {"100 K": 0.383, "150 K": 0.505, "200 K": 0.585, "250 K": 0.637, "300 K": 0.673, "400 K": 0.716, "500 K": 0.74, "600 K": 0.754}}, "dielectric_response": {"method": "Perturbation theory in r²SCAN+rVV10 by our DFT code, on a shifted 2×2×2 mesh, with the ions' part from the harmonic modes at Γ. One soft mode can dominate that part in a cell.", "known_error": "These weren't themselves checked against measurements. In 356 oxide cells both constants were a median 2% above those of a method in VASP, whose static constant erred by about 25% against measured oxides. That one was 1.6 to 1.8 times too high for five of nine films with much La or Zr, and only 0.4 to 0.6 of the four highest measured constants, those of Nb₂O₅, SrTa₂O₆, LaLuO₃ and a bismuth borate.", "electronic_dielectric_constant": 3.7, "static_dielectric_constant": 18.5, "mean_born_charges_e": {"Al": 2.48, "La": 3.96, "O": -2.32, "Sr": 2.5}}, "run_times": ["r²SCAN+rVV10 relaxation, perturbation theory with a field and Allen–Feldman sums in our DFT code (99 atoms): 620 s on 16 vCPUs (AMD EPYC)."]}